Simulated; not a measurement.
{"conductor": "OsSi (CsCl type)", "space_group": "Pm-3m (221)", "shape": "a free-standing (111) film with both faces ending in Si", "atoms_in_the_bare_cut's_repeat": "Os10Si11", "nominal_thickness_nm_at_r²SCAN's_lattice": 1.78, "series": ["The (111) films of OsSi (CsCl type) with both faces ending in Si", "Conductors' bare films of about 1.8 nm in thickness"], "about": "The ballistic conductance counts the channels that are open along the current, with the atoms at rest. It's the most that this perfect periodic structure could pass, with ideal contacts, and isn't a resistivity: a real line conducts far less once it's longer than a mean free path, and roughness can scatter its surface's states most.", "method": "Plane-wave PAW DFT in VASP, in r²SCAN, PBEsol, RPBE and PBEsol+SOC, at 450 eV, with the datasets Si and Os, about 15 Å of vacuum and no dipole correction. The structure is r²SCAN's, and in PBEsol and RPBE it's scaled evenly to that method's own bulk volume, without being relaxed again. PBEsol+SOC adds spin–orbit coupling to PBEsol's converged potential, without further self-consistency. The self-consistent run, which gives the work function, has a Gaussian smearing of 0.06 eV, and k-points that span 60 Å or more. In its fixed potential we took the bands and their slopes at 472 k-points in r²SCAN, on a mesh that is 3 times as fine near the Fermi level. Our own script then continued each level linearly across its cell of that mesh, found the chemical potential at 300 K, and averaged the number of open channels over the electrons' energies. The bulk's values are calculated likewise, along the same direction. The nominal thickness is that of a layer that holds the conductor's atoms at the bulk's mean volume for an atom. The excess energy is at 0 K, over as much of the bulk crystal as its atoms make, with the rest as diamond Si. That is a lower bound, as the conductor may form a richer compound before it can stand beside that element. 1 fΩ m² is 10⁻¹⁵ Ω m², and one quantum is 77.5 µS.", "structure_found_by": "It's a flat cut through the crystal. It keeps r²SCAN's bulk lattice along its plane, in the shortest repeat. PBEsol relaxed all its atoms, both as cut and from a shaken start with no symmetry. The shaken one ended no lower, to within 7 meV, so r²SCAN then relaxed the other. Longer repeats and other packings weren't searched, so it needn't be the lowest form, and a real film might reconstruct or break up. r²SCAN's relaxation has 0.1 eV of smearing, and k-points that span 40 Å or more. With those it also tried a start with parallel moments and one with mixed signs. No moment of 0.1 μB stayed that lowers the cell by 3 meV, so the final runs start with no spin.", "tests": "Our sums gave free electrons' exact conductance within 1% in one, two and three dimensions, but they can miscount at a node or a small gap, usually upwards, unless the mesh there is very fine. Several metals' bulk conductances are within about 1% of those that a second code, our DFT code, gave by another method, and CoSi's and CuAl2's within 3%. A finer mesh moved most tested bulks' by at most about 1%. In seven films, of Cu, Ru, Mo, NiAl, MoP, CoSi and NbAs, a cutoff of 600 eV, 5 Å more vacuum, denser k-points or a finer mesh for the bands moved r²SCAN's conductance by at most 1.1%, its excess energy by 0.4% and its work function by 0.03 eV (0.7%). ", "lab_check": "The conductance hasn't been checked against measurements. The work functions missed our check, on 24 clean faces of ten elements, in films of 1.5 nm or more, against Derry, Kern and Worth's recommended values (as arXiv:1902.07811 quotes them). On average r²SCAN's were 0.28 eV (5.9%) off, PBEsol's 0.20 eV (4.2%) and RPBE's 0.41 eV (8.7%), mostly too low, where our mark was 5%. Their changes between faces were 38 to 43% off, against a mark of 35%, though about 89% had the right sign.", "results": {"r²SCAN": {"ballistic_conductance_along": {"[10-1]": {"in_quanta_of_2e2_over_h_per_nm_of_width": 10.6, "per_area_of_the_cross_section_per_fOhm_m2": 0.463, "the_bulk's_per_fOhm_m2": 0.457, "over_the_bulk's": 1.01, "quanta_with_the_chemical_potential_shifted_by_eV": {"-0.2": 12.1, "-0.1": 11.9, "+0.1": 9.54, "+0.2": 8.33}, "conductivity_over_the_bulk's_if_all_states_had_one_lifetime": 0.752}, "[1-21]": {"in_quanta_of_2e2_over_h_per_nm_of_width": 10.7, "per_area_of_the_cross_section_per_fOhm_m2": 0.463, "the_bulk's_per_fOhm_m2": 0.463, "over_the_bulk's": 1.0, "quanta_with_the_chemical_potential_shifted_by_eV": {"-0.2": 12.1, "-0.1": 11.9, "+0.1": 9.51, "+0.2": 8.32}, "conductivity_over_the_bulk's_if_all_states_had_one_lifetime": 0.752}}, "density_of_states_at_the_chemical_potential_per_eV_and_atom_of_the_conductor": 0.168, "the_bulk's_density_of_states": 0.127, "work_function_eV": 5.12, "excess_energy_eV_per_atom": 0.131, "excess_energy_per_nominal_surface_J_m2": 1.47}, "PBEsol": {"lengths_scaled_by": 0.9995, "ballistic_conductance_along": {"[10-1]": {"in_quanta_of_2e2_over_h_per_nm_of_width": 11.2, "per_area_of_the_cross_section_per_fOhm_m2": 0.488, "the_bulk's_per_fOhm_m2": 0.47, "over_the_bulk's": 1.04, "quanta_with_the_chemical_potential_shifted_by_eV": {"-0.2": 13.2, "-0.1": 12.9, "+0.1": 9.49, "+0.2": 8.68}, "conductivity_over_the_bulk's_if_all_states_had_one_lifetime": 0.701}, "[1-21]": {"in_quanta_of_2e2_over_h_per_nm_of_width": 11.2, "per_area_of_the_cross_section_per_fOhm_m2": 0.488, "the_bulk's_per_fOhm_m2": 0.477, "over_the_bulk's": 1.02, "quanta_with_the_chemical_potential_shifted_by_eV": {"-0.2": 13.3, "-0.1": 12.9, "+0.1": 9.42, "+0.2": 8.63}, "conductivity_over_the_bulk's_if_all_states_had_one_lifetime": 0.701}}, "density_of_states_at_the_chemical_potential_per_eV_and_atom_of_the_conductor": 0.246, "the_bulk's_density_of_states": 0.135, "work_function_eV": 5.05, "excess_energy_eV_per_atom": 0.139, "excess_energy_per_nominal_surface_J_m2": 1.57}, "RPBE": {"lengths_scaled_by": 1.0104, "ballistic_conductance_along": {"[10-1]": {"in_quanta_of_2e2_over_h_per_nm_of_width": 11.0, "per_area_of_the_cross_section_per_fOhm_m2": 0.472, "the_bulk's_per_fOhm_m2": 0.481, "over_the_bulk's": 0.982, "quanta_with_the_chemical_potential_shifted_by_eV": {"-0.2": 13.4, "-0.1": 13.0, "+0.1": 9.19, "+0.2": 8.41}, "conductivity_over_the_bulk's_if_all_states_had_one_lifetime": 0.653}, "[1-21]": {"in_quanta_of_2e2_over_h_per_nm_of_width": 11.0, "per_area_of_the_cross_section_per_fOhm_m2": 0.475, "the_bulk's_per_fOhm_m2": 0.487, "over_the_bulk's": 0.974, "quanta_with_the_chemical_potential_shifted_by_eV": {"-0.2": 13.5, "-0.1": 13.1, "+0.1": 9.31, "+0.2": 8.43}, "conductivity_over_the_bulk's_if_all_states_had_one_lifetime": 0.653}}, "density_of_states_at_the_chemical_potential_per_eV_and_atom_of_the_conductor": 0.253, "the_bulk's_density_of_states": 0.145, "work_function_eV": 4.94, "excess_energy_eV_per_atom": 0.111, "excess_energy_per_nominal_surface_J_m2": 1.23}, "PBEsol+SOC": {"lengths_scaled_by": 0.9995, "ballistic_conductance_along": {"[10-1]": {"in_quanta_of_2e2_over_h_per_nm_of_width": 9.12, "per_area_of_the_cross_section_per_fOhm_m2": 0.397, "the_bulk's_per_fOhm_m2": 0.342, "over_the_bulk's": 1.16, "quanta_with_the_chemical_potential_shifted_by_eV": {"-0.2": 11.4, "-0.1": 10.3, "+0.1": 6.84, "+0.2": 7.13}, "conductivity_over_the_bulk's_if_all_states_had_one_lifetime": 0.693}, "[1-21]": {"in_quanta_of_2e2_over_h_per_nm_of_width": 9.23, "per_area_of_the_cross_section_per_fOhm_m2": 0.401, "the_bulk's_per_fOhm_m2": 0.343, "over_the_bulk's": 1.17, "quanta_with_the_chemical_potential_shifted_by_eV": {"-0.2": 11.4, "-0.1": 10.4, "+0.1": 6.93, "+0.2": 7.18}, "conductivity_over_the_bulk's_if_all_states_had_one_lifetime": 0.693}}, "density_of_states_at_the_chemical_potential_per_eV_and_atom_of_the_conductor": 0.277, "the_bulk's_density_of_states": 0.122}}, "agreement_on_the_conductance_per_area": {"[10-1]": {"range_across_methods_as_percent_of_their_mean": 20, "it_is": "within 3% of the bulk's in at least one method"}, "[1-21]": {"range_across_methods_as_percent_of_their_mean": 19, "it_is": "within 3% of the bulk's in at least one method"}}, "inside_the_film": {"about": "In r²SCAN. The shares of the conductance along [10-1] weigh each state by its projections on the atoms' spheres, which favour d orbitals.", "layers": 21, "spacings_of_the_top_layers_in_the_bulk_and_here_A": [[0.849, 0.85], [0.849, 0.603], [0.849, 1.065]], "percent_of_the_conductance_by_layer_from_the_top": [["Si", 2.1], ["Os", 12.3], ["Si", 2.0], ["Os", 7.9], ["Si", 1.6], ["Os", 6.4], ["Si", 2.2], ["Os", 6.2], ["Si", 2.0], ["Os", 6.5], ["Si", 1.9], ["Os", 6.5], ["Si", 2.0], ["Os", 6.2], ["Si", 2.2], ["Os", 6.4], ["Si", 1.6], ["Os", 7.9], ["Si", 2.0], ["Os", 12.3], ["Si", 2.1]]}, "structure_in_r²SCAN": {"repeat_A": [[4.1573, 0.0, 0.0], [2.0786, 3.6003, 0.0]], "currents'_directions": {"[10-1]": [1.0, 0.0, 0.0], "[1-21]": [0.0, -1.0, 0.0]}, "atoms_A": [["Si", 2.079, 1.2, 7.592], ["Os", 4.157, 2.4, 8.442], ["Si", 0.0, 0.0, 9.044], ["Os", 2.079, 1.2, 10.109], ["Si", 4.157, 2.4, 10.882], ["Os", 0.0, 0.0, 11.781], ["Si", 2.079, 1.2, 12.61], ["Os", 4.157, 2.4, 13.471], ["Si", 0.0, 0.0, 14.289], ["Os", 2.079, 1.2, 15.156], ["Si", 4.157, 2.4, 16.0], ["Os", 0.0, 0.0, 16.844], ["Si", 2.079, 1.2, 17.711], ["Os", 4.157, 2.4, 18.529], ["Si", 0.0, 0.0, 19.39], ["Os", 2.079, 1.2, 20.219], ["Si", 4.157, 2.4, 21.118], ["Os", 0.0, 0.0, 21.891], ["Si", 2.079, 1.2, 22.956], ["Os", 4.157, 2.4, 23.558], ["Si", 0.0, 0.0, 24.408]]}, "run_times": ["r²SCAN relaxation of a bulk crystal, in VASP, 4 runs (2 atoms): 11 to 31 s each on 16 vCPUs (AMD EPYC, Intel Xeon).", "r²SCAN bands of a bulk crystal, in VASP (2 atoms): 184 s on 16 vCPUs (Intel Xeon).", "PBEsol relaxation of a bulk crystal, in VASP, 4 runs (2 atoms): 5 to 12 s each on 16 vCPUs (AMD EPYC, Intel Xeon).", "PBEsol bands of a bulk crystal, in VASP (2 atoms): 75 s on 16 vCPUs (AMD EPYC).", "RPBE relaxation of a bulk crystal, in VASP, 4 runs (2 atoms): 6 to 12 s each on 16 vCPUs (AMD EPYC, Intel Xeon).", "RPBE bands of a bulk crystal, in VASP (2 atoms): 102 s on 16 vCPUs (AMD EPYC).", "PBEsol bands with spin–orbit coupling of a bulk crystal, in VASP (2 atoms): 356 s on 16 vCPUs (AMD EPYC).", "PBEsol relaxation of a film, in VASP, 2 runs (21 atoms): 211 to 1,614 s each on 16 vCPUs (AMD EPYC, Intel Xeon).", "r²SCAN relaxation of a film, in VASP (21 atoms): 303 s on 16 vCPUs (AMD EPYC).", "r²SCAN single point of a film, in VASP, 2 runs (21 atoms): 899 to 1,024 s each on 16 vCPUs (AMD EPYC).", "r²SCAN bands of a film, in VASP (21 atoms): 14,059 s on 16 vCPUs (AMD EPYC).", "r²SCAN single point of a bulk crystal, in VASP, 2 runs (2 atoms): 27 to 67 s each on 16 vCPUs (AMD EPYC).", "PBEsol bands of a film, in VASP (21 atoms): 2,612 s on 16 vCPUs (AMD EPYC).", "PBEsol single point of a bulk crystal, in VASP, 2 runs (2 atoms): 9 to 34 s each on 16 vCPUs (AMD EPYC, Intel Xeon).", "RPBE bands of a film, in VASP (21 atoms): 3,332 s on 16 vCPUs (Intel Xeon).", "RPBE single point of a bulk crystal, in VASP, 2 runs (2 atoms): 9 to 40 s each on 16 vCPUs (AMD EPYC).", "PBEsol bands with spin–orbit coupling of a film, in VASP (21 atoms): 22,504 s on 16 vCPUs (Intel Xeon)."]}